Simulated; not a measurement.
{"formula": "BiSc2RuO8", "space_group": "Cmmm", "property": "band gap", "method": {"name": "HSE06, without phonons or spin–orbit coupling", "program": "dft", "known_error": "In our one test on a magnet of a 4d or 5d metal HSE06's gap was about 2 eV wider than the measured one, and in 44 magnetic insulators of 3d metals it missed by 0.7 eV on average."}, "notes": ["Whether the gap is direct is judged in the zone of the magnetic cell, which is twice as large as the crystal's primitive cell and folds its bands.", "Spin–orbit coupling, which is left out, may narrow or close this gap.", "In our tests on 266 insulators with bismuth, it took 0.45 eV off the gap in the median, and up to 1.7.", "An atomic sphere holds only a third to three quarters of a 4d or 5d ion's spin.", "The remaining notes are on the crystal's structure and ground state.", "The magnetic orders were compared without spin–orbit coupling, which is strong on Ru, and can change which is lowest.", "r²SCAN can choose the wrong magnetic order, or give one to a crystal that really has none."], "caution": "Some of these results are doubtful; see the notes after them.", "structure": {"cell": {"a": 6.676, "b": 6.806, "c": 6.426}, "sites": [["Bi", "2a", 0, 0, 0], ["Sc", "4l", 0, 0.5, 0.2516], ["Ru", "2d", 0, 0, 0.5], ["O", "4g", 0.3123, 0, 0], ["O", "4h", 0.2811, 0, 0.5], ["O", "8n", 0, 0.1908, 0.2702]], "relaxed_in": "r²SCAN", "starting_structure": "a calculated one from the Alexandria database"}, "values": {"band_gap_eV": 1.56, "gap_type": "direct", "least_direct_gap_eV": 1.56, "band_gap_with_spin_orbit_eV": null, "sizes_of_the_largest_moments_within_atomic_spheres_μB": {"Ru": 0.6}}, "ground_state": {"method": "r²SCAN", "program": "dft", "energy_above_hull_meV_per_atom": 37, "band_gap_eV": 0.34, "band_gap_with_spin_orbit_eV": 0.34, "magnetic_order": "antiferromagnetic"}, "notes_on_the_results": {"notes": ["HSE06 can hold up moments and open a false gap in a compound of a 4d or 5d metal that is really a metal, as many ruthenates and molybdates are.", "HSE06 with spin–orbit coupling isn't set up here for magnets. The change that the coupling makes in r²SCAN would leave a gap of 1.56 eV, but what it does to this partly filled shell there needn't hold in HSE06."]}, "run_times": {"this_property": ["HSE06 single point with band energies (24 atoms, 3×3×3 k-mesh, bands at 10 k-points, spin-polarised): 1.7 min on 16 vCPUs (AMD EPYC)."]}}